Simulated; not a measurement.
{"formula": "SmCrO3", "space_group": "Pnma", "property": "electric field gradients and quadrupole couplings", "method": {"name": "r²SCAN+U (U = 1 eV on Cr)", "program": "our DFT code", "known_error": "In our tests on 74 crystals, none a known magnet or with a U, 83 quadrupole couplings lay typically 10% from the measured ones, but small ones can be far off, and in four salts with nearly degenerate d orbitals Fe's Mössbauer splittings were mostly 1.6 to 3 times too large."}, "notes": ["The gradients are for atoms at rest. Vzz is the tensor's principal value of largest size. A coupling is the size of eQVzz/h, for the isotope's tabulated quadrupole moment Q (Stone, IAEA, INDC(NDS)-0833, 2021). A site's number counts its element's sites in the structure's order.", "The gradients are those of the magnetic state, whose order, uneven filling of the orbitals or slight distortion can give a site a gradient or an asymmetry that the structure's symmetry forbids. Where it makes a site's atoms differ, the largest is given. An NQR line leaves out the hyperfine field of that order, which would split it.", "Any hyperfine field from the 4f moments of Sm is left out.", "The remaining notes are on the crystal's structure and ground state.", "Sm is calculated as trivalent, with its 4f electrons held in the core, so their moment and levels are left out. Its PAW file is pslibrary's, regenerated with an added f projector that was set by agreement with VASP.", "Sm's empty 4f level may really lie below the conduction band, and narrow the gap.", "In our tests on oxides, the gap in r²SCAN with a U missed measured ones by 0.5 eV on average, and was about as often too wide as too narrow.", "r²SCAN+U can choose the wrong magnetic order, or give one to a crystal that really has none."], "caution": "Some of these results are doubtful; see the notes after them.", "structure": {"cell": {"a": 5.534, "b": 7.648, "c": 5.35}, "sites": [["Sm", "4c", 0.0565, 0.25, 0.4862], ["Cr", "4a", 0, 0, 0], ["O", "4c", 0.475, 0.25, 0.5904], ["O", "8d", 0.205, 0.5475, 0.7027]], "relaxed_in": "r²SCAN+U (U = 1 eV on Cr)", "starting_structure": "a calculated one from the Materials Project"}, "values": {"sites": {"Sm": {"Vzz_1e21_V_per_m2": null}, "Cr": {"Vzz_1e21_V_per_m2": 0.58, "asymmetry": 0.88, "isotope": "53Cr", "quadrupole_coupling_size_MHz": 2.1, "highest_NQR_line_MHz": 1.18}, "O1": {"Vzz_1e21_V_per_m2": 4.73, "asymmetry": 0.14, "Vzz_axis": "along b", "isotope": "17O", "quadrupole_coupling_size_MHz": 2.93, "highest_NQR_line_MHz": 0.875}, "O2": {"Vzz_1e21_V_per_m2": 4.73, "asymmetry": 0.44, "Vzz_axis": "at 16° to its shortest bond (to Cr)", "isotope": "17O", "quadrupole_coupling_size_MHz": 2.93, "highest_NQR_line_MHz": 0.848}}}, "ground_state": {"method": "r²SCAN+U", "program": "our DFT code", "energy_above_hull_meV_per_atom": 0, "magnetic_order_without_4f_moments": "antiferromagnetic"}, "notes_on_the_results": {"notes": ["In 10²¹ V/m², Vzz comes out as −12.3 (asymmetry 0.15) at Sm. That isn't given as a value, since the 4f electrons are frozen as a round shell, which leaves out their own gradient.", "By Löwdin's projections, O1's p orbital along the axis of Vzz holds 1.61 electrons, and the two across it 1.71 each on average; O2's p orbital along the axis of Vzz holds 1.61 electrons, and the two across it 1.71 each on average. These counts move charge from anions to cations, so they compare only between sites with like neighbours, and to about 0.03 electron. In our tests an imbalance of under 0.2 electron followed the gradient poorly.", "Where the asymmetry is near 1, Vzz's sign and axis say little.", "The remaining notes are on the crystal's structure and ground state.", "Learned potentials relaxed some other structures of this formula and put them higher, and DFT didn't calculate them, so one may still be lower."]}, "run_times": {"this_property": ["Our DFT code, r²SCAN+U single point with electric field gradients (20 atoms, 200 k-points, spin-polarised): 20 s on 16 vCPUs (AMD EPYC).", "Our DFT code, r²SCAN+U single point (20 atoms, 200 k-points, spin-polarised): 35 s on 16 vCPUs (AMD EPYC).", "Together these used 15 vCPU-minutes."]}}